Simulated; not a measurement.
{"formula": "AgTa(PO4)2", "space_group": "C2/m", "property": "core-level binding energy in X-ray photoemission", "of": {"line": "Ag 3d5/2"}, "method": {"name": "HSE06 without the valence electrons' spin–orbit coupling, with a core electron taken out of one atom in a supercell of 48 atoms, and the valence electrons relaxed (ΔSCF)", "program": "dft", "known_error": "In our tests without moments, this calculation in HSE06 put 15 measured lines of elements past Ti too low by 0.4 to 2.8 eV, so only differences between one element's crystals should be set against measurements."}, "notes": ["The hole leaves the supercell charged. The DFT code adds 0.76 eV for its periodic images, with the electrons' permittivity of 2.9 to 3.2 that it gives in r²SCAN.", "Counted from the valence band's top, an energy tells as much of that top as of the atom's charge, and a spectrum that is counted from the Fermi level would lie higher.", "The energies are the calculation's own, with no measured line to set their scale. In the supercell, the DFT code's search for a lower state of the electrons was off. Satellites, vibrations and surfaces are left out.", "The remaining notes are on the crystal's structure and ground state.", "r²SCAN puts Cu's and Ag's filled d levels too high, so such a compound's gap is typically 0.8 to 1.5 eV too narrow, and can close.", "With spin–orbit coupling a gap in r²SCAN is usually too narrow, so it needn't be nearer the real one than the gap without."], "values": {"binding_energy_from_the_valence_band_top_eV": 364.23, "counted_from": "the valence band's top"}, "structure": {"cell": {"a": 8.653, "b": 5.262, "c": 8.106, "beta": 99.32}, "sites": [["Ag", "2a", 0, 0, 0], ["Ta", "2c", 0, 0, 0.5], ["P", "4i", 0.3159, 0, 0.2907], ["O", "4i", 0.1984, 0, 0.417], ["O", "4i", 0.239, 0, 0.1135], ["O", "8j", 0.0778, 0.2643, 0.6653]], "relaxed_in": "r²SCAN", "starting_structure": "a calculated one from the Alexandria database"}, "ground_state": {"method": "r²SCAN", "program": "dft", "energy_above_hull_meV_per_atom": 13, "magnetic_order": "none"}, "notes_on_the_results": {"notes": ["The same calculation in plain r²SCAN gives 367.26 eV. Part of that difference is the core's own, and alike in all of the element's crystals."]}, "run_times": {"this_property": ["HSE06 single point (12 atoms, 36 k-points): 9 s on 16 vCPUs (Intel Xeon).", "r²SCAN DFPT permittivity and Born charges with their ground state (12 atoms, 108 k-points, further k-points of its own for the field's response): 15 s on 16 vCPUs (AMD EPYC).", "pydefect, image-charge correction: 2 s on 4 vCPUs (AMD EPYC).", "HSE06 ΔSCF core-level binding energy from a ground state and a spin-polarised core-hole run (48 atoms, 9 k-points): 10 min on 16 vCPUs (AMD EPYC).", "r²SCAN single point (12 atoms, 36 k-points): 7 s on 4 vCPUs (AMD EPYC).", "r²SCAN ΔSCF core-level binding energy from a ground state and a spin-polarised core-hole run (48 atoms, 9 k-points): 29 s on 16 vCPUs (AMD EPYC).", "Together these used 3.0 vCPU-hours."]}}